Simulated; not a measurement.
{"series": "Core levels after adsorption of SiH2I2 on α-Al₂O₃(0001)", "what_changes": "how the surface is ended", "about": "These values are gathered from the members' own records, and the series may have further members that aren't given here. A pair of members is compared in the methods that have both. The methods disagree on it if two put it in opposite orders, each by more than any stated margin, and it's otherwise too close to tell if one is within that margin. Signs are counted likewise. A percentage is null where the mean size is within the margin. Agreement between methods doesn't show that they're right.", "quantities": [{"quantity": "Si 2p3/2 binding energy from the clean face's vacuum level, in eV", "methods_and_checks": ["Plane-wave PAW DFT in VASP 6.6.1, as the difference of total energies with and without a core hole, corrected on a surface for the hole's periodic images. Each functional takes the same structure, which r²SCAN+rVV10 in our DFT code relaxed, mostly from a learned potential's proposal. Each element's binding energies are tied to one measured line, so the functionals' agreement on their size shows little, and it's their changes between members that test them. The runs have a frozen core, and on our test molecules r²SCAN's 2p shifts of Al, Si, P and S were on average 6 to 7% larger than all-electron PySCF's, by up to 0.6 eV, and some metals' were off by as large a share or more. A small shift whose initial- and final-state parts nearly cancel can be off by a larger one. A member with unlike atoms of an element gives the sort that its note names. Unless the quantity names an element, that atom can be of another element from one member to the next, as the one that binds comes first. Outside metals each face has its own zero, its vacuum level, so a change of binding energy between faces includes that of their potentials, and spectra wouldn't show it as it stands. Members can differ in their site and coverage, and their own records have the known errors."], "members": [{"member": "bare α-Al₂O₃(0001)", "note": "2p3/2 of Si in SiH2I2, bonded to 2 H and 2 I, and to O of the surface; its sort is unchecked against measurements", "r²SCAN": 107.83, "HSE06": 107.96, "PBEsol": 107.66}, {"member": "hydroxylated α-Al₂O₃(0001), with 15.3 bridging OH per nm²", "note": "2p3/2 of Si in SiH2I2, bonded to 2 H and 2 I, and to O of the surface; its sort is unchecked against measurements", "r²SCAN": 105.9, "HSE06": 106.0, "PBEsol": 105.78}], "agreement": {"margin": 0.1, "all methods": {"on_each_member's_sign": {"agree": 2, "disagree": 0}, "on_each_pair's_order": {"agree": 1, "disagree": 0}}, "HSE06 against r²SCAN": {"on_each_member's_sign": {"agree": 2, "disagree": 0}, "on_each_pair's_order": {"agree": 1, "disagree": 0}, "mean_difference": 0.115, "mean_absolute_difference_as_percent_of_the_mean_size": 0.1, "mean_absolute_difference_in_changes_between_members_as_percent_of_their_mean_size": 1.6}, "PBEsol against r²SCAN": {"on_each_member's_sign": {"agree": 2, "disagree": 0}, "on_each_pair's_order": {"agree": 1, "disagree": 0}, "mean_difference": -0.145, "mean_absolute_difference_as_percent_of_the_mean_size": 0.1, "mean_absolute_difference_in_changes_between_members_as_percent_of_their_mean_size": 2.6}}}, {"quantity": "shift from free SiH2I2's Si bonded to 2 H and 2 I, in eV", "methods_and_checks": ["Plane-wave PAW DFT in VASP 6.6.1, as the difference of total energies with and without a core hole, corrected on a surface for the hole's periodic images. Each functional takes the same structure, which r²SCAN+rVV10 in our DFT code relaxed, mostly from a learned potential's proposal. Each element's binding energies are tied to one measured line, so the functionals' agreement on their size shows little, and it's their changes between members that test them. The runs have a frozen core, and on our test molecules r²SCAN's 2p shifts of Al, Si, P and S were on average 6 to 7% larger than all-electron PySCF's, by up to 0.6 eV, and some metals' were off by as large a share or more. A small shift whose initial- and final-state parts nearly cancel can be off by a larger one. A member with unlike atoms of an element gives the sort that its note names. Unless the quantity names an element, that atom can be of another element from one member to the next, as the one that binds comes first. Outside metals each face has its own zero, its vacuum level, so a change of binding energy between faces includes that of their potentials, and spectra wouldn't show it as it stands. Members can differ in their site and coverage, and their own records have the known errors."], "members": [{"member": "bare α-Al₂O₃(0001)", "note": "2p3/2 of Si in SiH2I2, bonded to 2 H and 2 I, and to O of the surface; counted from free SiH2I2's Si bonded to 2 H and 2 I; its sort is unchecked against measurements", "r²SCAN": -0.19, "HSE06": -0.11, "PBEsol": -0.31}, {"member": "hydroxylated α-Al₂O₃(0001), with 15.3 bridging OH per nm²", "note": "2p3/2 of Si in SiH2I2, bonded to 2 H and 2 I, and to O of the surface; counted from free SiH2I2's Si bonded to 2 H and 2 I; its sort is unchecked against measurements", "r²SCAN": -2.13, "HSE06": -2.08, "PBEsol": -2.18}], "agreement": {"margin": 0.1, "all methods": {"on_each_member's_sign": {"agree": 2, "disagree": 0}, "on_each_pair's_order": {"agree": 1, "disagree": 0}}, "HSE06 against r²SCAN": {"on_each_member's_sign": {"agree": 2, "disagree": 0}, "on_each_pair's_order": {"agree": 1, "disagree": 0}, "mean_difference": 0.065, "mean_absolute_difference_as_percent_of_the_mean_size": 5.6, "mean_absolute_difference_in_changes_between_members_as_percent_of_their_mean_size": 1.5}, "PBEsol against r²SCAN": {"on_each_member's_sign": {"agree": 2, "disagree": 0}, "on_each_pair's_order": {"agree": 1, "disagree": 0}, "mean_difference": -0.085, "mean_absolute_difference_as_percent_of_the_mean_size": 7.3, "mean_absolute_difference_in_changes_between_members_as_percent_of_their_mean_size": 3.6}}}, {"quantity": "I 3d5/2 binding energy from the clean face's vacuum level, in eV", "methods_and_checks": ["Plane-wave PAW DFT in VASP 6.6.1, as the difference of total energies with and without a core hole, corrected on a surface for the hole's periodic images. Each functional takes the same structure, which r²SCAN+rVV10 in our DFT code relaxed, mostly from a learned potential's proposal. Each element's binding energies are tied to one measured line, so the functionals' agreement on their size shows little, and it's their changes between members that test them. The runs have a frozen core, and on our test molecules r²SCAN's 2p shifts of Al, Si, P and S were on average 6 to 7% larger than all-electron PySCF's, by up to 0.6 eV, and some metals' were off by as large a share or more. A small shift whose initial- and final-state parts nearly cancel can be off by a larger one. A member with unlike atoms of an element gives the sort that its note names. Unless the quantity names an element, that atom can be of another element from one member to the next, as the one that binds comes first. Outside metals each face has its own zero, its vacuum level, so a change of binding energy between faces includes that of their potentials, and spectra wouldn't show it as it stands. Members can differ in their site and coverage, and their own records have the known errors."], "members": [{"member": "bare α-Al₂O₃(0001)", "note": "3d5/2 of I in SiH2I2, bonded to Si, and to Al of the surface; its sort is unchecked against measurements", "r²SCAN": 625.59, "HSE06": 625.61, "PBEsol": 625.57}, {"member": "hydroxylated α-Al₂O₃(0001), with 15.3 bridging OH per nm²", "note": "3d5/2 of I in SiH2I2, bonded to Si; its sort is unchecked against measurements", "r²SCAN": 623.28, "HSE06": 623.24, "PBEsol": 623.36}], "agreement": {"margin": 0.1, "all methods": {"on_each_member's_sign": {"agree": 2, "disagree": 0}, "on_each_pair's_order": {"agree": 1, "disagree": 0}}, "HSE06 against r²SCAN": {"on_each_member's_sign": {"agree": 2, "disagree": 0}, "on_each_pair's_order": {"agree": 1, "disagree": 0}, "mean_difference": -0.01, "mean_absolute_difference_as_percent_of_the_mean_size": 0.0, "mean_absolute_difference_in_changes_between_members_as_percent_of_their_mean_size": 2.6}, "PBEsol against r²SCAN": {"on_each_member's_sign": {"agree": 2, "disagree": 0}, "on_each_pair's_order": {"agree": 1, "disagree": 0}, "mean_difference": 0.03, "mean_absolute_difference_as_percent_of_the_mean_size": 0.0, "mean_absolute_difference_in_changes_between_members_as_percent_of_their_mean_size": 4.3}}}, {"quantity": "shift from free SiH2I2's I bonded to Si, in eV", "methods_and_checks": ["Plane-wave PAW DFT in VASP 6.6.1, as the difference of total energies with and without a core hole, corrected on a surface for the hole's periodic images. Each functional takes the same structure, which r²SCAN+rVV10 in our DFT code relaxed, mostly from a learned potential's proposal. Each element's binding energies are tied to one measured line, so the functionals' agreement on their size shows little, and it's their changes between members that test them. The runs have a frozen core, and on our test molecules r²SCAN's 2p shifts of Al, Si, P and S were on average 6 to 7% larger than all-electron PySCF's, by up to 0.6 eV, and some metals' were off by as large a share or more. A small shift whose initial- and final-state parts nearly cancel can be off by a larger one. A member with unlike atoms of an element gives the sort that its note names. Unless the quantity names an element, that atom can be of another element from one member to the next, as the one that binds comes first. Outside metals each face has its own zero, its vacuum level, so a change of binding energy between faces includes that of their potentials, and spectra wouldn't show it as it stands. Members can differ in their site and coverage, and their own records have the known errors."], "members": [{"member": "bare α-Al₂O₃(0001)", "note": "3d5/2 of I in SiH2I2, bonded to Si, and to Al of the surface; counted from free SiH2I2's I bonded to Si; its sort is unchecked against measurements", "r²SCAN": -1.05, "HSE06": -1.04, "PBEsol": -1.08}, {"member": "hydroxylated α-Al₂O₃(0001), with 15.3 bridging OH per nm²", "note": "3d5/2 of I in SiH2I2, bonded to Si; counted from free SiH2I2's I bonded to Si; its sort is unchecked against measurements", "r²SCAN": -3.36, "HSE06": -3.4, "PBEsol": -3.29}], "agreement": {"margin": 0.1, "all methods": {"on_each_member's_sign": {"agree": 2, "disagree": 0}, "on_each_pair's_order": {"agree": 1, "disagree": 0}}, "HSE06 against r²SCAN": {"on_each_member's_sign": {"agree": 2, "disagree": 0}, "on_each_pair's_order": {"agree": 1, "disagree": 0}, "mean_difference": -0.015, "mean_absolute_difference_as_percent_of_the_mean_size": 1.1, "mean_absolute_difference_in_changes_between_members_as_percent_of_their_mean_size": 2.2}, "PBEsol against r²SCAN": {"on_each_member's_sign": {"agree": 2, "disagree": 0}, "on_each_pair's_order": {"agree": 1, "disagree": 0}, "mean_difference": 0.02, "mean_absolute_difference_as_percent_of_the_mean_size": 2.3, "mean_absolute_difference_in_changes_between_members_as_percent_of_their_mean_size": 4.3}}}, {"quantity": "shift from the substrate's own line, of a surface atom that the species has changed, in eV", "methods_and_checks": ["Plane-wave PAW DFT in VASP 6.6.1, as the difference of total energies with and without a core hole, corrected on a surface for the hole's periodic images. Each functional takes the same structure, which r²SCAN+rVV10 in our DFT code relaxed, mostly from a learned potential's proposal. Each element's binding energies are tied to one measured line, so the functionals' agreement on their size shows little, and it's their changes between members that test them. The runs have a frozen core, and on our test molecules r²SCAN's 2p shifts of Al, Si, P and S were on average 6 to 7% larger than all-electron PySCF's, by up to 0.6 eV, and some metals' were off by as large a share or more. A small shift whose initial- and final-state parts nearly cancel can be off by a larger one. A member with unlike atoms of an element gives the sort that its note names. Unless the quantity names an element, that atom can be of another element from one member to the next, as the one that binds comes first. Outside metals each face has its own zero, its vacuum level, so a change of binding energy between faces includes that of their potentials, and spectra wouldn't show it as it stands. Members can differ in their site and coverage, and their own records have the known errors."], "members": [{"member": "bare α-Al₂O₃(0001)", "note": "1s of surface O bonded to 2 Al, and to Si of the species; its sort is unchecked against measurements", "r²SCAN": 1.95, "HSE06": 1.96, "PBEsol": 1.84}, {"member": "hydroxylated α-Al₂O₃(0001), with 15.3 bridging OH per nm²", "note": "1s of surface O bonded to H and Al, and to Si of the species; its sort is unchecked against measurements", "r²SCAN": 2.65, "HSE06": 2.66, "PBEsol": 2.47}], "agreement": {"margin": 0.1, "all methods": {"on_each_member's_sign": {"agree": 2, "disagree": 0}, "on_each_pair's_order": {"agree": 1, "disagree": 0}}, "HSE06 against r²SCAN": {"on_each_member's_sign": {"agree": 2, "disagree": 0}, "on_each_pair's_order": {"agree": 1, "disagree": 0}, "mean_difference": 0.01, "mean_absolute_difference_as_percent_of_the_mean_size": 0.4, "mean_absolute_difference_in_changes_between_members_as_percent_of_their_mean_size": 0.0}, "PBEsol against r²SCAN": {"on_each_member's_sign": {"agree": 2, "disagree": 0}, "on_each_pair's_order": {"agree": 1, "disagree": 0}, "mean_difference": -0.145, "mean_absolute_difference_as_percent_of_the_mean_size": 6.3, "mean_absolute_difference_in_changes_between_members_as_percent_of_their_mean_size": 10.0}}}]}